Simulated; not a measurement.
{"formula": "CrPd6Au", "space_group": "P4/mmm", "property": "altermagnetism and spin splitting", "method": {"name": "r²SCAN", "program": "dft", "known_error": "Its classing of a given order agreed with a second analysis for all 137 antiferromagnets in our tests, so it is as sure as the calculated order and structure."}, "notes": ["In the calculated order, spins are opposed in all of the Cr–Cr pairs at 3.93 Å and in none at 5.55 Å. The real crystal's pattern can be another.", "The values leave out spin–orbit coupling.", "The remaining notes are on the crystal's structure and ground state.", "r²SCAN can give a metal moments that are too large, or that the real one lacks, and can choose the wrong order."], "values": {"is_altermagnet": false, "largest_spin_moment_within_a_sphere_μB": 3.25}, "structure": {"cell": {"a": 3.926, "c": 7.845}, "sites": [["Cr", "1a", 0, 0, 0], ["Pd", "1c", 0.5, 0.5, 0], ["Pd", "1d", 0.5, 0.5, 0.5], ["Pd", "4i", 0, 0.5, 0.2409], ["Au", "1b", 0, 0, 0.5]], "relaxed_in": "r²SCAN", "starting_structure": "a calculated one from the Alexandria database"}, "ground_state": {"method": "r²SCAN", "program": "dft", "energy_above_hull_meV_per_atom": 0, "magnetic_order": "antiferromagnetic"}, "notes_on_the_results": {"notes": ["It isn't an altermagnet, since a translation takes one spin's atoms to the other's, which makes the two spins' bands the same at every k-point. None of the orders that were searched is one."]}}